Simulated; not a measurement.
{"material": "AlN with B on 4.17% of the cation sites, as a (0001) film at 0% biaxial strain", "series": ["AlN with n B on cation sites, in a cell of 48 formula units, as a film at 0% strain: the number n changes", "AlN with 2 B on cation sites, in a cell of 48 formula units, as a film: the strain changes"], "method": "Plane-wave PAW DFT in our DFT code, with static nuclei, in a neutral periodic cell of 48 formula units, Al46B2N48. Structures were searched with the learned potential PET-MAD, which also proposed the steps, and relaxed on r²SCAN+rVV10's forces at the k-point (¼, ¼, ¼). Values in r²SCAN, PBEsol and LDA are each relaxed again in that functional, on its own lattice, and HSE06's are single points on the r²SCAN+rVV10 structures. Energies, gaps and charges are taken on four k-points that include Γ, after a search for lower electronic states, which also tries spin in the main method, and in the others if the gap is narrow. A gap is between the last filled and the first empty level there, a defect's included. The smooth cutoff is centred at 570 eV, or 510 eV in HSE06. The film is a bulk cell with no surfaces, whose plane is held at this strain from the same composition's stress-free wurtzite phase (positive is tensile). Its height is free. The cations are in one fixed quasi-random arrangement. Coordinations are Hoppe's effective ones, with their weighted bond lengths. The dopants' and vacancies' sites aren't searched again in the reversed state, so it can differ in energy. Uniform reversal is a climbing elastic band on which the columns of atoms along c are held in step. The atoms are otherwise free. A barrier is its top over the starting state. That top wasn't tested for a second unstable direction, so a lower way may lie beside it. The polarisation is half the charge that a reversal moves along c, by Berry phases. Those phases, and the images' and the reversed state's energies, are at (¼, ¼, ¼). The steepest slope is the field along c at which the band's own path would run downhill throughout. Nothing is relaxed in a field, so it only estimates the intrinsic coercive field. Real films switch by nuclei and moving walls, at lower fields. The free path holds no atoms, and its barrier depends on the cell's size. It was searched with PET-MAD, on which its way between the saddles rests. The other methods have only the saddle that is highest in the main one.", "known_errors": ["The checks against measurements give mean differences, for r²SCAN+rVV10 unless another method is named. Our marks were set beforehand. A value's is in brackets, and changes between compositions or stresses have to be within 50% of their size, with 80% going the right way.", "The polarisation, against the remanent one of AlScN, AlBN, AlYN, AlGdN, GaScN and ZnMgO films: 7% off on 15 values (mark 10%); the changes are 37% off; 6 of 6 go the right way. This met our marks.", "The steepest slope of a uniform reversal's energy against its polarisation, in stress-free cells, against alloy films' coercive fields: 4.0 times as large on 9 values (mark 50%). This missed our marks. In clamped AlScN it's 6 times. Films switch by nuclei and moving walls.", "That slope's relative changes, against those of coercive fields: the changes are 39% off; 12 of 14 go the right way. This met our marks.", "Barriers have no measured values. Other dopants weren't checked, nor the effects of vacancies.", "VASP's r²SCAN+rVV10 differs by 1% on 6 barriers (of 228 meV per formula unit on average).", "In undoped crystals, on 24 barriers (of 409 meV per formula unit on average), the differences from the RPA are 3% for r²SCAN+rVV10, 4% for r²SCAN, 8% for PBEsol, 4% for LDA and 2% for HSE06.", "The free path is searched twice, the second time harder, and the lower sound one is kept. ", "Our DFT code warns that the Berry phases' mesh is coarse, but 2×2×4 k-points changed 7 polarisations by 0.2% at most.", "Another quasi-random arrangement of the dopants changed 12 uniform barriers by 4% on average, and 19 meV per formula unit at most."], "starting_state": {"r²SCAN+rVV10": {"a_A": 3.082, "c_A": 4.94, "c_over_a": 1.603, "mean_u": 0.3814, "least_and_most_buckling_of_a_column_A": [0.56, 0.71], "volume_per_cation_site_A3": 20.32, "by_element": {"Al": {"coordination": 4.0, "bond_A": 1.886, "bader_charge_e": 2.5}, "B": {"coordination": 4.0, "bond_A": 1.666, "bader_charge_e": 2.19}, "N": {"coordination": 3.9, "bond_A": 1.87, "bader_charge_e": -2.49}}, "mean_stress_in_the_plane_GPa": -0.1}, "gap_eV": {"r²SCAN+rVV10": 4.92, "HSE06": 5.66}}, "uniform_reversal": {"by the layered hexagonal structure": {"motion": "Each buckled layer flattens, and buckles the other way.", "barrier_meV_per_formula_unit": {"r²SCAN+rVV10": 426.3, "r²SCAN": 428.8, "PBEsol": 393.8, "LDA": 403.9, "HSE06": 422.1}, "polarisation_uC_per_cm2": {"r²SCAN+rVV10": 137.1, "r²SCAN": 136.8, "PBEsol": 135.9, "LDA": 138.2}, "steepest_slope_as_a_field_there_and_back_MV_per_cm": {"r²SCAN+rVV10": [37.8, 37.8], "r²SCAN": [37.5, 37.5], "PBEsol": [34.9, 34.9], "LDA": [36.5, 36.5]}, "reversed_state's_energy_meV_per_formula_unit": {"r²SCAN+rVV10": 0.0, "r²SCAN": 0.0, "PBEsol": 0.0, "LDA": 0.0}, "r²SCAN+rVV10": {"anions'_mean_travel_against_the_cations_A": 1.171, "effective_charge_of_an_anion_over_that_travel_e": -2.97, "images": {"charge_switched_uC_per_cm2": [0.0, 7.8, 19.0, 36.0, 61.8, 97.0, 137.1, 177.4, 212.7, 238.2, 255.3, 266.5, 274.2], "energy_meV_per_formula_unit": [0.0, 20.7, 72.4, 153.4, 267.1, 380.3, 426.6, 379.9, 266.2, 153.6, 71.8, 20.5, 0.0], "largest_force_left_eV_per_A": 0.04}}, "top": {"r²SCAN+rVV10": {"a_A": 3.082, "c_A": 4.484, "c_over_a": 1.455, "mean_u": 0.5, "least_and_most_buckling_of_a_column_A": [0.0, 0.0], "volume_per_cation_site_A3": 18.45, "by_element": {"Al": {"coordination": 3.5, "bond_A": 1.818, "bader_charge_e": 2.53}, "B": {"coordination": 3.0, "bond_A": 1.496, "bader_charge_e": 2.31}, "N": {"coordination": 3.3, "bond_A": 1.785, "bader_charge_e": -2.52}}, "mean_stress_in_the_plane_GPa": -30.6}, "gap_eV": {"r²SCAN+rVV10": 4.12, "HSE06": 4.82}}}}, "lowest_free_path_found": {"search": "PET-MAD relaxed 10 paths, towards 1 reversed state. The one that was kept, by its r²SCAN+rVV10 top, began as the route by the layered hexagonal structure, taken by single columns. It has 23 high summits in PET-MAD, of which r²SCAN+rVV10 refined 1.", "barrier_meV_per_formula_unit": {"r²SCAN+rVV10": 87.7, "r²SCAN": 84.1, "PBEsol": 85.3, "LDA": 88.7, "HSE06": 84.6}, "r²SCAN+rVV10": {"barrier_eV_per_cell": 4.21, "barrier_over_the_lowest_uniform_one": 0.21, "columns_at_the_top": {"under a fifth of the way": 10, "on their way": 1, "over four fifths of the way": 13}}, "top": {"r²SCAN+rVV10": {"a_A": 3.082, "c_A": 5.014, "c_over_a": 1.627, "mean_u": 0.5154, "least_and_most_buckling_of_a_column_A": [-0.74, 0.74], "volume_per_cation_site_A3": 20.63, "by_element": {"Al": {"coordination": 3.9, "bond_A": 1.878, "bader_charge_e": 2.5}, "B": {"coordination": 4.0, "bond_A": 1.65, "bader_charge_e": 2.22}, "N": {"coordination": 3.8, "bond_A": 1.861, "bader_charge_e": -2.49}}, "mean_stress_in_the_plane_GPa": -1.6}, "gap_eV": {"r²SCAN+rVV10": 4.5, "HSE06": 5.22}}}, "changes": {"from": "AlN with B on 4.17% of the cation sites, stress-free", "the barrier to uniform reversal by the layered hexagonal structure, in meV per formula unit": {"r²SCAN+rVV10": 170.7, "r²SCAN": 164.4, "PBEsol": 169.3, "LDA": 180.2, "HSE06": 167.0, "methods_agree_on_the_sign": "yes"}, "the barrier on the lowest free path found, in meV per formula unit": {"r²SCAN+rVV10": 0.7, "r²SCAN": 0.5, "PBEsol": 0.8, "LDA": 0.8, "HSE06": 0.6, "methods_agree_on_the_sign": "too close to tell"}, "the polarisation that reverses by the layered hexagonal structure, in μC/cm²": {"r²SCAN+rVV10": 0.0, "r²SCAN": -0.1, "PBEsol": -0.1, "LDA": 0.0, "methods_agree_on_the_sign": "too close to tell"}}, "r²SCAN+rVV10_structure_at_the_top_by_the_layered_hexagonal_structure": {"cell_A": [[9.247, 0.0, 0.0], [0.0, 10.678, 0.0], [0.0, 0.0, 8.968]], "fractional_positions": {"Al": "0.9967 0.9994 0.9738; 0.1649 0.2496 0.9740; 0.9967 0.1653 0.2275; 0.1673 0.4131 0.2245; 0.0072 0.9980 0.4669; 0.1728 0.2400 0.4670; 0.9998 0.1663 0.7131; 0.1672 0.4152 0.7162; 0.0002 0.5004 0.9776; 0.1662 0.7486 0.9788; 0.9928 0.6687 0.2238; 0.1702 0.9192 0.2097; 0.0033 0.5014 0.4632; 0.1723 0.7586 0.4619; 0.0033 0.6672 0.7169; 0.1691 0.9180 0.7313; 0.3346 0.9987 0.9718; 0.5021 0.2521 0.9743; 0.3368 0.1612 0.2088; 0.5057 0.4237 0.2242; 0.4943 0.2430 0.4665; 0.3332 0.1637 0.7330; 0.4979 0.4145 0.7165; 0.3333 0.4998 0.9779; 0.5030 0.7465 0.9580; 0.3427 0.6680 0.2244; 0.5030 0.9092 0.2074; 0.3336 0.4995 0.4632; 0.4970 0.7574 0.4833; 0.3307 0.6662 0.7166; 0.4970 0.9201 0.7327; 0.6693 0.0004 0.9741; 0.8328 0.2515 0.9746; 0.6665 0.1671 0.2275; 0.8273 0.4266 0.2237; 0.6573 0.9987 0.4663; 0.8327 0.2535 0.4662; 0.6668 0.1668 0.7128; 0.8352 0.4170 0.7167; 0.6668 0.5029 0.9578; 0.8308 0.7487 0.9594; 0.8277 0.9081 0.2288; 0.6633 0.5054 0.4820; 0.8298 0.7475 0.4810; 0.6653 0.6679 0.7189; 0.8338 0.9180 0.7119", "B": "0.3340 0.9990 0.4694; 0.6660 0.6676 0.2213", "N": "0.9972 0.9950 0.2272; 0.1685 0.2448 0.2248; 0.9983 0.1663 0.4669; 0.1689 0.4106 0.4686; 0.0014 0.9994 0.7134; 0.1679 0.2480 0.7162; 0.9985 0.1658 0.9736; 0.1661 0.4160 0.9720; 0.0018 0.5003 0.2238; 0.1679 0.7510 0.2242; 0.0028 0.6717 0.4635; 0.1928 0.9305 0.4688; 0.0015 0.5009 0.7171; 0.1672 0.7519 0.7164; 0.9986 0.6672 0.9773; 0.1618 0.9150 0.9721; 0.3387 0.9953 0.1903; 0.5000 0.2533 0.2247; 0.3347 0.1389 0.4683; 0.5000 0.4133 0.4660; 0.3327 0.0003 0.7511; 0.4980 0.2483 0.7161; 0.3343 0.1706 0.9734; 0.5021 0.4184 0.9746; 0.3330 0.4999 0.2214; 0.5263 0.7385 0.2224; 0.3349 0.6671 0.4641; 0.4737 0.9282 0.4683; 0.3332 0.5001 0.7197; 0.4939 0.7539 0.7190; 0.3344 0.6674 0.9769; 0.5061 0.9127 0.9717; 0.6651 0.9995 0.2266; 0.8312 0.2560 0.2221; 0.6670 0.1668 0.4693; 0.8315 0.4218 0.4659; 0.6656 0.9992 0.7138; 0.8339 0.2506 0.7187; 0.6669 0.1665 0.9710; 0.8321 0.4187 0.9745; 0.6653 0.5278 0.2225; 0.8072 0.7361 0.2219; 0.6613 0.6713 0.5004; 0.8321 0.9156 0.4665; 0.6657 0.4961 0.7173; 0.8381 0.7516 0.7186; 0.6673 0.6663 0.9396; 0.8328 0.9147 0.9743"}}, "run_times": ["one route's r²SCAN+rVV10 relaxations and elastic bands in our DFT code, with starts and steps from PET-MAD (96 atoms): 455 s on 8 vCPUs (AMD EPYC).", "a search for paths with PET-MAD, and its r²SCAN+rVV10 saddles in our DFT code, 2 runs (96 atoms): 2,637 to 4,883 s each on 16 vCPUs (AMD EPYC).", "r²SCAN+rVV10 single points in our DFT code, with a search for lower electronic states and Bader charges (96 atoms): 148 s on 16 vCPUs (AMD EPYC).", "the phases, bands and saddle relaxed again in r²SCAN, in our DFT code, with steps from PET-MAD (96 atoms): 467 s on 8 vCPUs (AMD EPYC).", "r²SCAN single points in our DFT code, with a search for lower electronic states (96 atoms): 36 s on 16 vCPUs (AMD EPYC).", "the phases, bands and saddle relaxed again in PBEsol, in our DFT code, with steps from PET-MAD (96 atoms): 281 s on 8 vCPUs (AMD EPYC).", "PBEsol single points in our DFT code, with a search for lower electronic states (96 atoms): 28 s on 16 vCPUs (AMD EPYC).", "the phases, bands and saddle relaxed again in LDA, in our DFT code, with steps from PET-MAD (96 atoms): 326 s on 8 vCPUs (AMD EPYC).", "LDA single points in our DFT code, with a search for lower electronic states (96 atoms): 26 s on 16 vCPUs (AMD EPYC).", "HSE06 single points in our DFT code, with a search for lower electronic states (96 atoms): 21 s on one H200.", "r²SCAN+rVV10 single points in our DFT code, with a search for lower electronic states and Berry phases (96 atoms): 63 s on 16 vCPUs (AMD EPYC).", "r²SCAN single points in our DFT code, with a search for lower electronic states and Berry phases (96 atoms): 73 s on 16 vCPUs (AMD EPYC).", "PBEsol single points in our DFT code, with a search for lower electronic states and Berry phases (96 atoms): 63 s on 16 vCPUs (AMD EPYC).", "LDA single points in our DFT code, with a search for lower electronic states and Berry phases (96 atoms): 61 s on 16 vCPUs (AMD EPYC)."]}